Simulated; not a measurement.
{"step": "SiCl2CH2CHCH2* → CH2CHCH2* + SiCl2*", "face": "CoSi₂(111)", "about": "Part of a network of reactions for the thermal atomic layer deposition of CoSi2 on itself. The slab was cut from the crystal at rev-vdW-DF2's lattice (a = 5.349 Å), and is 10.7 Å thick, with its lowest 50% of atoms held and Si outermost. In rev-vdW-DF2 it had the lowest surface energy of 18 endings of 9 low-index faces that aren't polar, each in its smallest cell, at chemical potentials midway between those of the film's equilibria with its two neighbouring solids. In rev-vdW-DF2's tests of this slab with Cl, CO and an adatom, a finer k-mesh than the energies' moved an energy of adsorption by up to 0.02 eV (1.6%), a wider cell (where the site was the same) by 0.01 eV (1.2%), and more held layers by 0.09 eV (7.5%), where the percentages are of those energies' mean size.", "method": "Plane-wave PAW DFT in our DFT code. rev-vdW-DF2 made the structures and vibrations, from starts that learned potentials proposed, and r²SCAN+rVV10, optB88-vdW and RPBE are single points on those structures. optB88-vdW is close kin to rev-vdW-DF2, so their agreement shows little, and RPBE has no dispersion, so it binds large fragments too weakly. A star marks what is adsorbed. Each fragment is alone in its cell on a clean face, where a film that grows is crowded and rough. Energies are electronic, with no zero-point energy unless they say so. The slab is Co36Si72, with its lowest 54 atoms held, in a cell of 1.12 nm² by 27.5 Å, with a dipole correction. Its k-mesh is 2×2 shifted for structures and 3×3 shifted for energies, which are extrapolated from a Gaussian smearing of 0.2 eV. Each energy had a search for lower electronic states. rev-vdW-DF2's also tested for a magnet, and the other methods have spin only where it found one. Wavenumbers are with the slab held still, so by the reduced mass the stretch of a bond to one of its atoms is too low, by up to about half where that atom is much the lighter. Reactants and products are each at their lowest found, and apart, from runs that aren't among those timed here. Atoms count as bonded within 1.22 times the sum of their covalent radii plus 0.1 Å, and hollows of different stacking aren't told apart.", "search": "The learned potential PET-MAD began 18 scans and 40 guesses with the bonds half made, and refined the lowest, which it also tried at 24 other places. Another learned potential climbed from 32 copies of the lowest tops. DFT tried 4 of the lowest paths, and a lower one may exist. Moves between sites and conformers are taken to be faster than the step. One calculator jumped between all these structures, which is the likely cause of any warning on its trajectory's energy.", "known_errors": ["Against 15 barriers of small molecules on Ru, Rh, Ir and NiAl, derived from measurements (three are those of functionals that match molecular beams, one of them RPBE), the mean absolute error was 0.41 eV (46% of the mean size) in rev-vdW-DF2, 0.50 (55%) in r²SCAN+rVV10, 0.35 (39%) in optB88-vdW and 0.16 (18%) in RPBE. On average rev-vdW-DF2 put the 7 from the gas 0.56 eV (77%) too low, the 5 splittings on the surface 0.29 eV (31%) too low and the 3 recombinations 0.28 eV (22%) too high. In rev-vdW-DF2, 29 differences between them of over 0.2 eV (0.87 on average) were 58% off, and 86% had the right sign. So rev-vdW-DF2 missed our pass mark (0.2 eV and 25%, with differences under 50% off and 85% right in sign). RPBE met it. Trends between faces are barely tested. No measured case had a halogen, a precursor or a large ligand, or was on Mo or a silicide.", "A random 162 steps were searched again on PET-MAD alone, about three times as hard and from another seed. In rev-vdW-DF2 its top was over 0.1 eV lower (about 14% of a typical barrier) in 24, and that much higher in 11. Only 10 of the lower ones were converged saddles that lead to the products, and those were at most 0.5 eV lower.", "As a test of the program alone, VASP made r²SCAN+rVV10 single points on the same structures for 1099 steps of smaller fragments without spin. Its barriers differed from our DFT code's by a mean 0.004 eV (0.6% of their mean size), and by at most 0.03."], "outcome": "The top is a saddle that was converged on DFT's forces, with a negative curvature along its mode. DFT relaxations from its two sides gave the structures before and after it. Those could stop at 0.05 eV/Å, so either may be a shelf and no true minimum.", "top_above_the_reactants_eV": {"rev-vdW-DF2": 0.61, "r²SCAN+rVV10": 0.78, "optB88-vdW": 0.44, "RPBE": 0.42, "range": "0.36 eV, 64% of their mean size (0.34 eV without RPBE)"}, "reaction_energy_eV": {"rev-vdW-DF2": 0.23, "r²SCAN+rVV10": 0.16, "optB88-vdW": 0.23, "RPBE": 0.09, "range": "0.14 eV, 79% of their mean size (0.07 eV without RPBE)", "signs": "agree"}, "rates": {"about": "By transition-state theory, at kT/h over the highest in free energy of the top and the two sides, with no tunnelling, diffusion or count of equivalent paths. Where two fragments meet, a constant is per site, and is to be multiplied by both coverages. The adsorbate's atoms vibrate harmonically on a rigid slab, with imaginary modes and those under 50 cm⁻¹ raised to that, which understates the entropy of what is loosely bound.", "°C": [200, 300, 400], "forward": {"rev-vdW-DF2_zero_point_change_to_the_top_eV": -0.01, "rev-vdW-DF2_prefactor_over_the_top_at_300_°C_per_s": "4.9e+13", "log10_rate_constant_per_s": {"rev-vdW-DF2": [7.2, 8.4, 9.3], "r²SCAN+rVV10": [5.3, 6.9, 7.9], "optB88-vdW": [9.0, 9.9, 10.5], "RPBE": [9.2, 10.1, 10.7], "range": [3.9, 3.2, 2.8], "range_without_RPBE": [3.7, 3.0, 2.6]}}, "backward": {"rev-vdW-DF2_zero_point_change_to_the_top_eV": 0.0, "rev-vdW-DF2_prefactor_over_the_top_at_300_°C_per_s": "1.1e+13", "log10_rate_constant_per_s": {"rev-vdW-DF2": [9.0, 9.7, 10.3], "r²SCAN+rVV10": [6.4, 7.6, 8.4], "optB88-vdW": [10.8, 11.2, 11.5], "RPBE": [9.4, 10.1, 10.6], "range": [4.4, 3.6, 3.1], "range_without_RPBE": [4.4, 3.6, 3.1]}}}, "in_rev-vdW-DF2": {"apart": {"SiCl2CH2CHCH2*": "C to 1 Co and 1 Si (×2); Si to 1 Co and 2 Si", "CH2CHCH2*": "C to 1 Co and 1 Si; C to 1 Co; C to 1 Si", "SiCl2*": "Si to 1 Co and 1 Si"}, "along_the_path": {"before": {"eV_against_the_top_on_the_structures_mesh": -0.31, "parting_C6–Si9_Å": 1.97, "bonded": "C to 1 Si; Si to 1 Co and 2 Si"}, "top": {"eV_against_the_top_on_the_structures_mesh": 0.0, "parting_C6–Si9_Å": 2.71, "bonded": "C to 1 Si; Si to 1 Co and 2 Si"}, "after": {"eV_against_the_top_on_the_structures_mesh": -0.13, "parting_C6–Si9_Å": 3.7, "bonded": "C to 1 Si; Si to 1 Co and 1 Si"}}, "at_the_top": {"bonds_to_the_slab_Å": {"C1–Si(s)": [1.95], "Si9–Co(s)": [2.18], "Si9–Si(s)": [2.72, 2.87]}, "own_bonds_Å": {"C1–C4": 1.47, "C4–C6": 1.36, "Si9–Cl10": 2.09, "Si9–Cl11": 2.1}, "bader_charge_e": -0.43, "bader_charges_e": {"C1": -0.56, "C4": -0.01, "C6": -0.14, "Si9": 1.53, "Cl10": -0.73, "Cl11": -0.73}, "work_function_eV": {"clean": 5.15, "with_it": 4.84}, "d_band_centre_of_the_bonded_atoms_when_clean_eV": -1.26, "largest_move_of_a_slab_atom_Å": 0.24, "wavenumbers_cm-1": "139i 42 49 70 107 126 137 147 155 178 243 278 404 467 486 500 710 740 872 916 980 1008 1055 1176 1274 1363 1402 1553 2947 3005 3040 3044 3134", "structure_Å": "C1 0.00 0.00 2.02; H2 1.00 -0.36 2.31; H3 -0.76 -0.76 2.27; C4 -0.33 1.30 2.62; H5 -1.40 1.52 2.76; C6 0.57 2.23 3.03; H7 0.25 3.03 3.71; H8 1.64 2.06 2.95; Si9 0.11 4.56 1.73; Cl10 1.67 5.32 2.90; Cl11 -1.55 4.87 2.96; Si(s) 0.01 0.04 0.06; Co(s) 0.02 4.40 -0.44; Si(s) 1.99 3.26 -0.01; Si(s) 0.01 6.68 0.02"}}, "run_times": ["a search for a fragment's poses with the learned potential PET-MAD (119 atoms): 440 s on 16 vCPUs (AMD EPYC).", "a search for a step's saddles with the learned potential PET-MAD (119 atoms): 1,958 s on 16 vCPUs (AMD EPYC).", "rev-vdW-DF2 search for a saddle and its ends in our DFT code, with the learned potential PET-MAD choosing the steps, 2 runs (119 atoms): 481 to 1,044 s each on 16 vCPUs (AMD EPYC).", "rev-vdW-DF2 relaxation of a slab in our DFT code (108 atoms): 32 s on 16 vCPUs (AMD EPYC).", "rev-vdW-DF2 single point on a slab in our DFT code, with a search for lower electronic states, 3 runs (108 to 119 atoms): 19 to 521 s each on 16 vCPUs (AMD EPYC).", "r²SCAN+rVV10 single point on a slab in our DFT code, with a search for lower electronic states, 2 runs (108 to 119 atoms): 115 to 255 s each on 16 vCPUs (AMD EPYC).", "optB88-vdW single point on a slab in our DFT code, with a search for lower electronic states, 2 runs (108 to 119 atoms): 45 to 81 s each on 16 vCPUs (AMD EPYC).", "RPBE single point on a slab in our DFT code, with a search for lower electronic states, 2 runs (108 to 119 atoms): 34 to 61 s each on 16 vCPUs (AMD EPYC).", "searches for saddles and their ends with a learned potential, and not DFT (119 atoms): 26 s on one shared H100.", "rev-vdW-DF2 force constants of an adsorbate by finite differences in our DFT code, 2 runs (119 atoms): 664 to 858 s each on 16 vCPUs (AMD EPYC)."]}